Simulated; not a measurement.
{"formula": "V6PdSi", "space_group": "Pm-3", "property": "magnetic ground state among collinear orders", "method": {"name": "r²SCAN", "program": "dft", "known_error": "On metals of V to Ni other than oxides and halides in our tests, it told rightly whether a magnet has a net moment or is an antiferromagnet in 82 of 96, made strong magnets' net moments 14% too large on average, and gave moments to 13 of 22 that have no magnetic order. Its competing phases and elements may have used one too. Put on one zero, their energies agreed within 0.13 meV per atom in nine of ten, but about one magnetic run in fifty ended in another state."}, "notes": ["The moments are spins alone, and a site's is that within a sphere whose radius is about 0.4 of its atom's shortest bond.", "The polarisation is averaged over about 0.1 eV.", "Moments that are too large can reverse the polarisation's sign, as they do in iron.", "In our tests r²SCAN made most magnetic metals' net moments too large, a few by over half. A weak moment can be several times too large, and even a large one may not be real."], "caution": "Some of these results are doubtful; see the notes after them.", "structure": {"cell": {"a": 4.734}, "sites": [["V", "6f", 0.2546, 0, 0.5], ["Pd", "1a", 0, 0, 0], ["Si", "1b", 0.5, 0.5, 0.5]], "relaxed_in": "r²SCAN", "starting_structure": "a calculated one from the Open Quantum Materials Database"}, "values": {"magnetic_order": "ferromagnetic", "kind_of_order_is_decided_in_this_method": false, "net_moment_μB_per_formula_unit": 2.44, "magnetisation_T": 0.27, "site_moments_μB": {"V": 0.29, "Pd": 0.12}, "spin_polarisation_at_fermi_level_percent": 34, "list_of_orders": [{"order": "parallel spins", "energy_meV_per_magnetic_atom": 0}, {"order": "spins opposed in 2/3 of the V–V pairs at 2.32 Å and 2/3 at 2.41 Å", "energy_meV_per_magnetic_atom": 2.0}, {"order": "spins opposed in all of the V–V pairs at 2.32 Å and all at 2.41 Å (0.4 μB on V)", "energy_meV_per_magnetic_atom": 4.9}, {"order": "spins opposed in all of the V–V pairs at 2.32 Å and none at 2.41 Å", "energy_meV_per_magnetic_atom": 6.0}]}, "ground_state": {"method": "r²SCAN", "program": "dft", "energy_above_hull_meV_per_atom": 32}, "notes_on_the_results": {"notes": ["By their coarse meshes of k-points, the list's energies can be several meV off.", "The magnetic order is undecided, since the lowest states are too close to rank with confidence. One of them has opposed spins and no net moment, and the values are for another. DFT often gives a metal weak moments that the real one lacks, so this one's may not be real.", "This is the lowest state found from ten collinear starts. The list's distances and energies, per V, are from rougher runs with fewer k-points, on the structure relaxed from parallel spins. With the two compared states relaxed and with the full k-points, the best other state lies 1.6 meV per V higher. The list leaves out the state without moments, which lies at +7.3."]}}